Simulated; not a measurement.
{"formula": "MnIr5", "space_group": "Amm2", "property": "magnetocrystalline anisotropy and orbital moments", "method": {"name": "r²SCAN with spin–orbit coupling, in the projected form, by second variation, summed by tetrahedra", "program": "dft", "known_error": "On 20 ferromagnetic metals in our tests, given their measured structures and orders, it had the measured easy direction for 16 and the anisotropy constant within a factor of two for 10, but another order can reverse its sign. r²SCAN has no unique form for spins that can tilt. On 60 random magnets with small cells, in the DFT code but with smearing, older PAW data and coarser k-meshes, the spin–orbit part in its multicollinear form, which we trust less, differed from the projected form's by a median of 21%, and had the other sign for 6. In the projected form, second variation came within 10% of self-consistent runs for 56 of the 58 of those that had both."}, "notes": ["With so heavy an element, second variation can be a third off a self-consistent result.", "The anisotropy is for 0 K, and includes the dipolar energy. We haven't tested the orbital moments against measurements.", "An element's sites are numbered as they come in the structure.", "The remaining notes are on the crystal's structure and ground state.", "r²SCAN can give a metal moments that are too large, or that the real one lacks, and can choose the wrong order."], "caution": "The crystal's structure or ground state is in some doubt; see the notes after the results.", "structure": {"cell": {"a": 4.37, "b": 2.732, "c": 14.127}, "sites": [["Mn", "2a", 0, 0, 0], ["Ir", "2a", 0, 0, 0.3354], ["Ir", "2a", 0, 0, 0.6638], ["Ir", "2b", 0.5, 0, 0.1106], ["Ir", "2b", 0.5, 0, 0.4466], ["Ir", "2b", 0.5, 0, 0.78]], "relaxed_in": "r²SCAN", "starting_structure": "a calculated one from the Alexandria database"}, "values": {"anisotropy_constant_MJ_per_m3": 2.5, "anisotropy_energy_meV_per_magnetic_atom": 1.3, "easy_axis": "[0 1 0.54]", "hard_axis": "[0 1 −0.07]", "direction_is_clear_of_the_k_point_error": true, "orbital_moments_μB": {"spins along [0 1 0.54]": {"Mn": 0.079, "Ir1": 0.017, "Ir2": 0.016, "Ir3": 0.049, "Ir4": 0.022, "Ir5": 0.009}, "spins along a": {"Mn": 0.092, "Ir1": -0.003, "Ir2": 0.008, "Ir3": 0.038, "Ir4": -0.003, "Ir5": 0.015}}}, "ground_state": {"method": "r²SCAN", "program": "dft", "energy_above_hull_meV_per_atom": 76, "magnetic_order": "antiferromagnetic"}, "notes_on_the_results": {"notes": ["In the calculated order, spins are opposed in all of the Mn–Mn pairs at 2.73 Å. The real crystal's pattern can be another.", "Spin–orbit coupling is added to the collinear state by second variation. In r²SCAN the spin moments within atomic spheres are Mn ±3.46, Ir1 ±0.10, Ir2 ±0.09, Ir3 ±0.06, Ir4 ±0.05 μB.", "The easiest direction is [0 1 0.54]. Spins along a cost 1.32 meV per magnetic atom more, and along [0 1 −0.07], the hardest, 3.07. The barrier between the first two is K = 2.50 MJ/m³, to within about 0.22 from the k-points and how they are summed. The order has less symmetry than the crystal, and this is for the domain whose spins are reversed by the shortest step along [0 1 −1] and kept by that along [011].", "In meV per magnetic atom, the energy along a less that along [0 1 0.54] is made of +1.42 from spin–orbit coupling in second variation with smearing, −0.09 from removing the smearing and −0.01 from the dipolar fields between the atoms (without a sample's shape). Half the change in each element's spin–orbit energy is Mn +0.02, Ir +2.10. That splits what two elements cause together equally between them, and would add up to the first part if second order were exact. Here the shares add up to +2.12, which is far from it, so they are at best a rough guide to which element causes the anisotropy.", "Orbital moments are means over a site's atoms, projected on orthogonalised (Löwdin) atomic orbitals, in second variation, and positive where parallel to the atom's spin.", "The dipolar part is summed over the spin density of the run without spin–orbit coupling. It leaves out each atom's field on itself, taking an atom to be all the points that lie nearest to it.", "In its projected form, r²SCAN sees the spin density only along the direction that is being tested, so a tilt of the spins away from that direction has no exchange field.", "The finest k-mesh has 6,804 points. The directions' energies are summed on it by tetrahedra, which have no smearing but converge more slowly with the k-mesh. The density, the spin and orbital moments and the elements' shares have a Gaussian smearing of 0.1 eV. The PAW data and the cutoff, of 627 eV, are the defaults of the DFT code.", "The remaining notes are on the crystal's structure and ground state.", "Another structure of this formula, one from Alexandria in space group P2/m, lies 58 meV per atom below the crystal."]}, "run_times": {"this_property": ["r²SCAN single point (12 atoms, 252 k-points, spin-polarised): 37 s on 8 vCPUs (Intel Xeon).", "NumPy and SciPy, dipolar sum over the spin density: 4 s on 8 vCPUs (Intel Xeon).", "r²SCAN single point with force-theorem magnetic anisotropy, continued from the converged state, 2 runs (12 atoms, 252 k-points, spin-polarised): 13 min (2,016-point k-mesh for the non-self-consistent bands) and 29 min (6,804-point k-mesh for the non-self-consistent bands) on 8 vCPUs (Intel Xeon).", "Together these used 5.7 vCPU-hours."]}}